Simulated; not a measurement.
{"formula": "NbSbF10", "space_group": "P-1", "property": "relaxed structure and formation energy", "method": {"name": "r²SCAN+rVV10", "program": "dft", "known_error": "On crystals of molecules or chains in our tests, it missed measured formation enthalpies by 0.07 eV per atom and volumes by 3% on average; but in 131 F-rich crystals, r²SCAN+rVV10, mostly without a U, made every volume smaller than the measured one, by 6% on average. Its competing phases and elements may have used any of our builds. Put on one zero, their energies agreed within 0.13 meV per atom in nine of ten, but about one magnetic run in fifty ended in another state."}, "notes": ["DFT took every step of the relaxation. No distortion of lower symmetry was looked for, except any that an order of spins or orbitals brings, so the crystal may be unstable against one.", "The values with spin–orbit coupling rest on a further run, with no atom moved. All the others leave it out.", "The hull is built from a list of measured and predicted phases of these elements, in the same method. Most of those were relaxed by a learned potential and then loosely by DFT, which in a few left the potential's cell as it was.", "In our tests the cohesive energies of 22 transition metals missed by 0.4 eV per atom on average, and a compound carries its elements' errors in proportion.", "A label such as F1 counts that element's sites, in the structure's order.", "The formation energy is relative to bcc Nb, rhombohedral Sb and F₂ molecules.", "Our list of phases has no other structure of this formula, so none was compared.", "The gap of a halide in r²SCAN+rVV10 is typically 25 to 35% too narrow, by our tests."], "values": {"formation_energy_eV_per_atom": -2.906, "energy_above_hull_meV_per_atom": 0, "cohesive_energy_eV_per_atom": 4.44, "band_gap_eV": 5.46, "gap_is_direct": true, "least_direct_gap_eV": 5.46, "density_g_per_cm3": 3.95, "volume_Å3_per_atom": 14.18, "magnetic_order": "none", "formation_energy_with_spin_orbit_eV_per_atom": -2.902, "band_gap_with_spin_orbit_eV": 5.45, "least_direct_gap_with_spin_orbit_eV": 5.45, "dimensions_of_bonding": 1, "is_polar": false, "nearest_neighbours_Å": {"Nb–F": 1.81, "Sb–F": 1.86}, "neighbours": {"Nb": "6 F (4 at 1.81 to 1.85 and 2 at 2.19 Å) [NbF₆ octahedron, uneven bonds, angles 76 to 103°]", "Sb": "6 F at 1.86 to 1.97 Å [SbF₆ octahedron, angles 84 to 97°]", "F1, F2, F5 and F10": "1 Nb at 1.81 to 1.85 Å", "F3 and F7": "1 Sb at 1.96 to 1.97 Å and 1 Nb at 2.19 Å (Sb–F–Nb 155 to 157°)", "F4, F6, F8 and F9": "1 Sb at 1.86 to 1.87 Å"}, "lowest_mixture_of_other_formulas": [{"formula": "NbF5", "space_group": "C2/m", "share_of_atoms": 0.5, "formation_energy_eV_per_atom": -3.36, "structure_is_from": "the Materials Project"}, {"formula": "SbF5", "space_group": "I4/m", "share_of_atoms": 0.5, "formation_energy_eV_per_atom": -2.438, "structure_is_by_analogy": true}], "energy_above_that_mixture_meV_per_atom": -7}, "measured": ["Measured at an unlisted temperature: a = 5.640 Å, b = 7.380 Å, c = 9.580 Å, α = 87.20°, β = 73.50° and γ = 80.10° (Journal of the Chemical Society. Dalton Transactions, Inorganic Chemistry, page 2325, 1972; COD 4031238). The relaxed volume is 9.6% smaller. In the measured cell, the relaxed fractional coordinates put the farthest atom 0.42 Å from its measured place. One Sb atom's 6 nearest F in the measured crystal lie at a mean of 1.85 Å, and in the relaxed one the same atoms lie at a mean of 1.90 Å. Either the calculation or the measurement may be at fault, since published coordinates are often much less sure than the cell.", "Measured: volume 15.69 Å³/atom (diffraction)."], "structure": {"cell": {"a": 5.526, "b": 7.083, "c": 9.166, "alpha": 87.47, "beta": 74.67, "gamma": 79.65}, "sites": [["Nb", "2i", 0.1697, 0.3588, 0.2123], ["Sb", "2i", 0.4712, 0.2316, 0.6876], ["F", "2i", 0.0309, 0.1828, 0.1393], ["F", "2i", 0.0438, 0.3344, 0.417], ["F", "2i", 0.2099, 0.4644, 0.7411], ["F", "2i", 0.2139, 0.0956, 0.6862], ["F", "2i", 0.2018, 0.5356, 0.0567], ["F", "2i", 0.2581, 0.9749, 0.3565], ["F", "2i", 0.2931, 0.5946, 0.3039], ["F", "2i", 0.435, 0.1971, 0.8955], ["F", "2i", 0.4837, 0.7017, 0.5155], ["F", "2i", 0.499, 0.7568, 0.8206]], "relaxed_in": "r²SCAN+rVV10", "before_relaxation": {"source": "a calculated one from the Open Quantum Materials Database", "space_group": "P-1", "cell": {"a": 5.33, "b": 6.729, "c": 8.615, "alpha": 86.73, "beta": 74.18, "gamma": 79.77}, "sites": [["Nb", "2i", 0.1783, 0.3276, 0.2039], ["Sb", "2i", 0.4742, 0.2262, 0.6866], ["F", "2i", 0.0194, 0.1506, 0.1233], ["F", "2i", 0.0366, 0.3302, 0.4261], ["F", "2i", 0.2048, 0.4653, 0.7488], ["F", "2i", 0.2127, 0.0822, 0.6704], ["F", "2i", 0.2196, 0.5229, 0.0389], ["F", "2i", 0.2372, 0.9909, 0.3564], ["F", "2i", 0.2835, 0.5989, 0.296], ["F", "2i", 0.4342, 0.1645, 0.9082], ["F", "2i", 0.4664, 0.7031, 0.5328], ["F", "2i", 0.4666, 0.7711, 0.8258]]}}, "notes_on_the_results": {"notes": ["Through its 6 F, Nb shares corners with 2 Sb. Through its 6 F, Sb shares corners with 2 Nb.", "The strongest bonds, judged by their lengths, form chains, and the shortest contact between those is F–F at 2.62 Å.", "Started from a learned potential's guess instead, DFT ends with 22 of the 24 atoms over 0.15 Å from the places that are given, by up to 0.81 Å for F, in a cell that is strained by up to 2%. That is 32 meV higher for all 24 atoms together, though on another k-mesh.", "No moments survive from a start with parallel spins.", "The band gap is direct, at Γ."]}, "run_times": {"relaxation_and_ground_state": ["The learned potential PET-MAD, first guess at the structure, which DFT may not use (24 atoms): 21 s on 4 vCPUs (AMD EPYC).", "r²SCAN+rVV10 single point, 2 runs (24 atoms, spin-polarised): 10 s (32 k-points) and 10 s (36 k-points) on 16 vCPUs (AMD EPYC).", "r²SCAN+rVV10 single point (24 atoms, 18 k-points): 13 s on 4 vCPUs (AMD EPYC).", "r²SCAN+rVV10 relaxation, 6 runs (24 atoms): from 10 s (18 k-points, 6 steps) to 21 s (140 k-points, 2 steps) on 16 vCPUs (AMD EPYC), summing to 99 s.", "r²SCAN+rVV10 single point with band energies, 2 runs (24 atoms, 32 k-points): 8 s (bands at 7 k-points) and 18 s (bands at 130 k-points) on 16 vCPUs (AMD EPYC).", "r²SCAN+rVV10+SOC single point with band energies (24 atoms, 18 k-points, bands at 12 k-points): 19 s on 16 vCPUs (AMD EPYC).", "Together these used 46 vCPU-minutes."]}}